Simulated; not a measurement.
{"formula": "Cs2EuV4O12", "space_group": "P4/mmm", "property": "relaxed structure and formation energy", "method": {"name": "r²SCAN", "program": "dft", "known_error": "On oxides and halides in our tests, it missed measured formation enthalpies by 0.07 eV per atom and volumes by 1% on average. Its competing phases and elements may have used any of our builds. Put on one zero, their energies agreed within 0.13 meV per atom in nine of ten, but about one magnetic run in fifty ended in another state."}, "notes": ["A learned potential took the relaxation's first steps, and DFT finished it. No distortion of lower symmetry was looked for, except any that an order of spins or orbitals brings, so the crystal may be unstable against one.", "The hull is built from a list of measured and predicted phases of these elements, in the same method. Most of those were relaxed by a learned potential and then loosely by DFT, which in a few left the potential's cell as it was.", "In our tests the cohesive energies of 22 transition metals missed by 0.4 eV per atom on average, and a compound carries its elements' errors in proportion.", "The states at the Fermi level are averaged over about 0.1 eV.", "A label such as O1 counts that element's sites, in the structure's order.", "The formation energy is relative to bcc Cs, distorted bcc Eu (antiferromagnetic in r²SCAN), bcc V and O₂ molecules.", "Our list of phases has no other structure of this formula, so none was compared.", "r²SCAN can make the volume of a compound of divalent Eu 5% too small.", "r²SCAN can choose the wrong magnetic order in a metal."], "caution": "Some of these results are doubtful; see the notes after them.", "values": {"formation_energy_eV_per_atom": -2.704, "energy_above_hull_meV_per_atom": 14, "cohesive_energy_eV_per_atom": 5.67, "band_gap_eV": 0.0, "states_at_fermi_level_per_eV_per_atom": 0.42, "unenhanced_sommerfeld_coefficient_mJ_per_K2_per_mol_of_atoms": 0.99, "density_g_per_cm3": 3.96, "volume_Å3_per_atom": 17.96, "magnetic_order": "ferromagnetic", "kind_of_order_is_decided_in_this_method": true, "net_moment_μB_per_formula_unit": 7.0, "dimensions_of_bonding": 3, "is_polar": false, "nearest_neighbours_Å": {"V–O": 1.65, "Eu–O": 2.53, "Cs–O": 3.18}, "neighbours": {"Cs": "12 O (8 at 3.18 and 4 at 3.35 Å)", "Eu": "8 O at 2.53 Å [EuO₈ cube]", "V": "4 O (2 at 1.65 and 2 at 1.79 Å) [VO₄ tetrahedron]", "O1": "2 V at 1.79 Å (162° apart) and 2 Cs at 3.35 Å", "O2": "1 V at 1.65 Å, 1 Eu at 2.53 Å and 2 Cs at 3.18 Å"}, "shortest_distances_of_other_pairs_Å": {"V–V": 3.54, "Cs–Eu": 3.91, "Cs–V": 3.94}, "lowest_mixture_of_other_formulas": [{"formula": "Cs2V3O8", "space_group": "P4bm", "share_of_atoms": 0.684, "formation_energy_eV_per_atom": -2.595, "structure_is_from": "the Materials Project"}, {"formula": "EuVO4", "space_group": "I4_1/amd", "share_of_atoms": 0.316, "formation_energy_eV_per_atom": -2.981, "structure_is_from": "the Materials Project"}], "energy_above_that_mixture_meV_per_atom": 14}, "structure": {"cell": {"a": 7.825, "c": 5.572}, "sites": [["Cs", "2e", 0, 0.5, 0.5], ["Eu", "1b", 0, 0, 0.5], ["V", "4j", 0.2737, 0.2737, 0], ["O", "4n", 0.237, 0.5, 0], ["O", "8r", 0.1893, 0.1893, 0.244]], "relaxed_in": "r²SCAN", "before_relaxation": {"source": "a guess, made by putting other elements into another crystal's structure, and relaxing or resizing it with learned potentials", "space_group": "P4/mmm", "cell": {"a": 7.825, "c": 5.555}, "sites": [["Cs", "2e", 0, 0.5, 0.5], ["Eu", "1b", 0, 0, 0.5], ["V", "4j", 0.2736, 0.2736, 0], ["O", "4n", 0.2347, 0.5, 0], ["O", "8r", 0.1879, 0.1879, 0.246]]}}, "notes_on_the_results": {"notes": ["Through its 8 O, Eu shares corners with 8 V. Through its 4 O, V shares corners with 2 Eu and 2 V (V–O–V 162°). That count leaves out Cs.", "The relaxed crystal is itself among the listed phases, one built by analogy with a form of Cs₂SrV₄O₁₂.", "It has no gap, as the valence and conduction bands overlap, by at least 0.04 eV. r²SCAN puts europium's filled 4f states too high, which often closes a gap, and then makes its magnetic order unreliable. In that functional the crystal's electrons nearly fill whole bands, so the real one may well be a semiconductor."]}, "run_times": {"relaxation_and_ground_state": ["The learned potential PET-OMat, first guess at the structure, which DFT may not use (19 atoms): 12 s on 4 vCPUs (AMD EPYC).", "r²SCAN single point, 11 runs (19 atoms, spin-polarised): from 18 s (24 k-points) to 58 s (54 k-points, light settings) on 4 vCPUs (Intel Xeon), summing to 6.8 min.", "r²SCAN single point, 14 runs (spin-polarised): from 6 s (19 atoms, 48 k-points, light settings) to 1.7 min (76 atoms, 80 k-points) on 16 vCPUs, summing to 6.4 min.", "r²SCAN relaxation, 2 runs (19 atoms, spin-polarised): 21 s (175 k-points, 7 steps) and 32 s (120 k-points, 8 steps) on 16 vCPUs (AMD EPYC).", "r²SCAN single point with band energies, 3 runs (19 atoms, 320 k-points, spin-polarised): from 15 s (bands at 14 k-points) to 23 s (bands at 88 k-points) on 16 vCPUs (AMD EPYC), summing to 59 s.", "Together these used 2.7 vCPU-hours."]}}